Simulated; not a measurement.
{"formula": "Al2SiO4(OH)2", "space_group": "Pnma", "property": "relaxed structure and ground state", "method": {"name": "PBEsol", "program": "dft", "in_general": "The crystal is relaxed with density functional theory in a plane-wave PAW code, using PBEsol, a GGA functional, with spin. DFT starts from a learned potential's guess (PET-MAD or PET-OMat) where that lies near the starting structure, and from the starting structure too where the guess goes far. A few collinear magnetic orders are tried wherever a moment survives, and the relaxation keeps the starting symmetry unless such an order lowers it. All this is at 0 K, for perfectly ordered crystals, without zero-point energy, spin–orbit coupling, a Hubbard U or long-range dispersion forces.", "caveats": ["The real crystal has each H in one of two places at random. This is an ordered model of it."]}, "values": {"volume_Å3_per_atom": 8.14, "density_g_per_cm3": 3.34, "formation_energy_eV_per_atom": -2.476, "band_gap_eV": 5.28, "least_direct_gap_eV": 5.28, "magnetic_order": "none"}, "structure": {"cell": {"a": 8.98, "b": 8.549, "c": 4.664}, "sites": [["Al", "8d", 0.1301, 0.0804, 0.0966], ["H", "8d", 0.2206, 0.1358, 0.5595], ["Si", "4c", 0.4392, 0.25, 0.8977], ["O", "4c", 0.0299, 0.25, 0.2945], ["O", "4c", 0.2537, 0.25, 0.9279], ["O", "8d", 0.0071, 0.5945, 0.2129], ["O", "8d", 0.2484, 0.5632, 0.9092]], "relaxed_in": "PBEsol", "starting_structure": "a calculated one from the Open Quantum Materials Database", "before_relaxation": {"space_group": "Pnma", "cell": {"a": 8.948, "b": 8.479, "c": 4.662}, "sites": [["Al", "8d", 0.1298, 0.0802, 0.0974], ["H", "8d", 0.2211, 0.1383, 0.5615], ["Si", "4c", 0.4392, 0.25, 0.9004], ["O", "4c", 0.0276, 0.25, 0.2897], ["O", "4c", 0.2531, 0.25, 0.9283], ["O", "8d", 0.0061, 0.5933, 0.2162], ["O", "8d", 0.2482, 0.5652, 0.9115]]}}, "notes_on_the_results": {"notes": ["Relaxed Al₂SiO₄(OH)₂: space group Pnma, 44 atoms in the primitive cell, 8.14 Å³ per atom, 3.34 g/cm³", "Neighbours: Al has 6 O at 1.83 to 1.99 Å [AlO₆ octahedron, angles 84 to 100°]. H has 1 O at 0.98 Å, and faces 1 O at 2.00 Å (O–H···O 152°). Si has 4 O (1 at 1.65, 2 at 1.66 and 1 at 1.67 Å) [SiO₄ tetrahedron, angles 107 to 115°]. O1, O2 and O3 have 1 Si at 1.65 to 1.67 Å and 2 Al at 1.90 to 1.99 Å. O4 has 1 H at 0.98 Å and 2 Al at 1.83 and 1.84 Å (Al–O–Al 141°). The shortest Al–Al distance is 2.86 Å and Al–Si 3.22 Å.", "Formation energy: −2.476 eV per atom, from fcc Al (space group Fm-3m), H₂ molecules, Si (space group Fd-3m) and O₂ molecules.", "Magnetism: no moments survive from a start with parallel spins.", "Band gap (PBEsol): 5.28 eV, direct, at Γ."]}, "run_times": {"this_calculation": ["The learned potential PET-MAD, first guess at the structure, which DFT may not use (44 atoms): 22 s on 4 vCPUs (AMD EPYC).", "PBEsol single point (44 atoms, 24 k-points, spin-polarised): 11 s on 4 vCPUs (AMD EPYC).", "PBEsol single point (44 atoms, 108 k-points): 13 s on 16 vCPUs (Intel Xeon).", "PBEsol relaxation (44 atoms, 24 k-points, 7 steps): 13 s on 16 vCPUs (Intel Xeon).", "PBEsol single point with band energies (44 atoms, 24 k-points, bands at 52 k-points): 8 s on 16 vCPUs (AMD EPYC).", "PBEsol single point with band energies (44 atoms, 24 k-points, bands at 10 k-points): 8 s on 4 vCPUs (AMD EPYC).", "Together these used 12 vCPU-minutes."]}}